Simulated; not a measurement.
{"formula": "Ni5Pt", "space_group": "P4/mmm", "property": "magnetic ground state among collinear orders", "method": {"name": "r²SCAN", "program": "dft", "known_error": "On metals of V to Ni other than oxides and halides in our tests, it told rightly whether a magnet has a net moment or is an antiferromagnet in 82 of 96, made strong magnets' net moments 14% too large on average, and gave moments to 13 of 22 that have no magnetic order. Its competing phases and elements may have used any of our builds. Put on one zero, their energies agreed within 0.13 meV per atom in nine of ten, but about one magnetic run in fifty ended in another state."}, "notes": ["The moments are spins alone, and a site's is that within a sphere whose radius is about 0.4 of its atom's shortest bond.", "A label such as Ni1 counts that element's sites, in the structure's order.", "The values with spin–orbit coupling rest on a further run, with no atom moved and the spins started along c. All the others leave it out.", "Moments that are too large can reverse the polarisation's sign, as they do in iron.", "In our tests r²SCAN made most magnetic metals' net moments too large, a few by over half. A weak moment can be several times too large, and even a large one may not be real."], "caution": "Some of these results are doubtful; see the notes after them.", "structure": {"cell": {"a": 2.585, "c": 10.311}, "sites": [["Ni", "1a", 0, 0, 0], ["Ni", "2g", 0, 0, 0.3171], ["Ni", "2h", 0.5, 0.5, 0.1587], ["Pt", "1d", 0.5, 0.5, 0.5]], "relaxed_in": "r²SCAN", "starting_structure": "a calculated one from the Alexandria database"}, "values": {"magnetic_order": "ferromagnetic", "kind_of_order_is_decided_in_this_method": true, "net_moment_μB_per_formula_unit": 4.07, "magnetisation_T": 0.69, "site_moments_μB": {"Ni1": 0.79, "Ni2": 0.83, "Ni3": 0.85, "Pt": 0.28}, "spin_polarisation_at_fermi_level_percent": -75, "with_spin_orbit": {"sizes_of_spin_moments_μB": {"Ni": 0.84, "Pt": 0.28}, "net_spin_moment_μB_per_formula_unit": 4.12}, "without_it_on_the_same_k_points": {"sizes_of_spin_moments_μB": {"Ni": 0.85, "Pt": 0.3}, "net_spin_moment_μB_per_formula_unit": 4.18}, "list_of_orders": [{"order": "parallel spins", "energy_meV_per_magnetic_atom": 0}, {"order": "spins opposed in none of the Ni2–Ni3 pairs at 2.45 Å, none of the Ni1–Ni3 pairs at 2.46 Å, none of the Ni1–Ni2 pairs at 3.28 Å and all of the Ni2–Ni2 pairs at 3.78 Å", "energy_meV_per_magnetic_atom": 9.5}, {"order": "spins opposed in none of the Ni2–Ni3 pairs at 2.45 Å, half of the Ni1–Ni3 pairs at 2.46 Å, half of the Ni1–Ni2 pairs at 3.28 Å and all of the Ni2–Ni2 pairs at 3.78 Å", "energy_meV_per_magnetic_atom": 36}]}, "ground_state": {"method": "r²SCAN", "program": "dft", "energy_above_hull_meV_per_atom": 62}, "notes_on_the_results": {"notes": ["By their coarse meshes of k-points, the list's energies can be several meV off.", "The polarisation is averaged over about 0.1 eV, and is negative since it favours the minority spin.", "Another structure of this formula, one from Alexandria in space group Cmmm, lies 55 meV per atom below the crystal.", "This is the lowest state found from 27 collinear starts. The list's distances and energies, per Ni, are from rougher runs with fewer k-points, on the structure relaxed from parallel spins. With the two compared states relaxed and with the full k-points, the best other state lies 8.5 meV per Ni higher. The list leaves out further states, from +86 up."]}}